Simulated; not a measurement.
{"formula": "C7H4BClF3KO", "space_group": "P2_1/c", "property": "relaxed structure and formation energy", "method": {"name": "r²SCAN+rVV10", "program": "dft", "known_error": "On molecular and organic crystals with hydrogen in our tests, none with a Hubbard U, it put 14 formation energies 0.1 eV per atom below their measured enthalpies, and made volumes 5% too small, on average. Its competing phases and elements may have used any of our builds. Put on one zero, their energies agreed within 0.13 meV per atom in nine of ten, but about one magnetic run in fifty ended in another state."}, "notes": ["The hull is built from a list of measured and predicted phases of these elements, in the same method. Most of those were relaxed by a learned potential and then loosely by DFT, which in a few left the potential's cell as it was.", "The formation energy leaves out zero-point energy, which matters with so much hydrogen.", "An organic compound can lie far above the hull and still keep, since its bonds change only over high barriers.", "The groups are judged by their atoms' distances, and leave out bonds to metals.", "A label such as H1 counts that element's sites, in the structure's order.", "Our list of phases has no other structure of this formula, so none was compared.", "The gap in r²SCAN+rVV10 is typically 20 to 30% too narrow, by our tests."], "values": {"formation_energy_eV_per_atom": -0.929, "energy_above_hull_meV_per_atom": 260, "cohesive_energy_eV_per_atom": 5.23, "band_gap_eV": 2.97, "gap_is_direct": false, "least_direct_gap_eV": 2.99, "density_g_per_cm3": 1.88, "volume_Å3_per_atom": 12.12, "magnetic_order": "none", "covalent_groups_of_non_metals_per_formula_unit": {"C7H4BClF3O": 1}, "dimensions_of_bonding": 2, "is_polar": false, "nearest_neighbours_Å": {"H–C": 1.08, "C–O": 1.23, "C–C": 1.38, "B–F": 1.41, "C–Cl": 1.73, "K–F": 2.58}, "neighbours": {"K": "8 F at 2.58 to 2.86 Å and 1 O at 2.70 Å", "H1, H2, H3 and H4": "1 C at 1.08 to 1.09 Å", "B": "3 F (1 at 1.41, 1 at 1.42 and 1 at 1.43 Å) and 1 C at 1.64 Å", "C1": "1 O at 1.23 Å, 1 C at 1.48 Å and 1 B at 1.64 Å", "C2, C4, C5 and C7": "1 H at 1.08 to 1.09 Å and 2 C at 1.38 to 1.40 Å (C–C–C 118 to 121°)", "C3": "3 C (2 at 1.40 and 1 at 1.48 Å)", "C6": "2 C at 1.39 Å (122° apart) and 1 Cl at 1.73 Å", "O": "1 C at 1.23 Å and 1 K at 2.70 Å", "Cl": "1 C at 1.73 Å", "F1 and F2": "1 B at 1.41 to 1.43 Å and 3 K at 2.63 to 2.86 Å", "F3": "1 B at 1.42 Å and 2 K at 2.58 and 2.66 Å"}, "shortest_distances_of_other_pairs_Å": {"K–K": 3.56}, "lowest_mixture_of_other_formulas": [{"formula": "C", "share_of_atoms": 0.361}, {"formula": "KBF4", "space_group": "Pnma", "share_of_atoms": 0.25, "formation_energy_eV_per_atom": -3.286, "structure_is_from": "the Materials Project"}, {"formula": "(H3O)Cl", "space_group": "R3m", "share_of_atoms": 0.174, "formation_energy_eV_per_atom": -0.969, "structure_is_from": "the Materials Project"}, {"formula": "CH4", "space_group": "I-43m", "share_of_atoms": 0.139, "formation_energy_eV_per_atom": -0.258, "structure_is_from": "the Materials Project"}, {"formula": "B2O3", "space_group": "Cmc2_1", "share_of_atoms": 0.035, "formation_energy_eV_per_atom": -2.582, "structure_is_from": "the Materials Project"}, {"formula": "KHCl2", "space_group": "I4/mcm", "share_of_atoms": 0.028, "formation_energy_eV_per_atom": -1.495, "structure_is_by_analogy": true}, {"formula": "KCl", "space_group": "Fm-3m", "share_of_atoms": 0.014, "formation_energy_eV_per_atom": -2.288, "structure_is_from": "the Materials Project"}], "energy_above_that_mixture_meV_per_atom": 260}, "structure": {"cell": {"a": 17.894, "b": 6.761, "c": 7.215, "beta": 91.38}, "sites": [["K", "4e", 0.0675, 0.1152, 0.3581], ["H", "4e", 0.1937, 0.1809, 0.7345], ["H", "4e", 0.3042, 0.105, 0.2372], ["H", "4e", 0.3255, 0.6981, 0.9477], ["H", "4e", 0.4382, 0.5864, 0.4492], ["B", "4e", 0.1019, 0.5943, 0.3718], ["C", "4e", 0.1837, 0.6999, 0.3555], ["C", "4e", 0.2466, 0.1215, 0.7844], ["C", "4e", 0.2516, 0.575, 0.344], ["C", "4e", 0.309, 0.2573, 0.2821], ["C", "4e", 0.3215, 0.6499, 0.4003], ["C", "4e", 0.3772, 0.1656, 0.8432], ["C", "4e", 0.3844, 0.5303, 0.4013], ["O", "4e", 0.1897, 0.6185, 0.8665], ["Cl", "4e", 0.4544, 0.1793, 0.3522], ["F", "4e", 0.045, 0.7343, 0.4037], ["F", "4e", 0.0789, 0.0138, 0.71], ["F", "4e", 0.103, 0.043, 1.02]], "relaxed_in": "r²SCAN+rVV10", "before_relaxation": {"source": "a measured one from the Crystallography Open Database", "space_group": "P2_1/c", "cell": {"a": 18.424, "b": 6.859, "c": 7.259, "beta": 95.85}, "sites": [["K", "4e", 0.0707, 0.0758, 0.3311], ["H", "4e", 0.2021, 0.208, 0.738], ["H", "4e", 0.3072, 0.108, 0.242], ["H", "4e", 0.3235, 0.733, 0.916], ["H", "4e", 0.4289, 0.577, 0.427], ["B", "4e", 0.1061, 0.5602, 0.3604], ["C", "4e", 0.1845, 0.6666, 0.3415], ["C", "4e", 0.2486, 0.145, 0.7778], ["C", "4e", 0.2525, 0.5499, 0.3327], ["C", "4e", 0.3112, 0.243, 0.276], ["C", "4e", 0.3206, 0.6318, 0.3851], ["C", "4e", 0.3777, 0.1721, 0.8331], ["C", "4e", 0.3834, 0.522, 0.3868], ["O", "4e", 0.1884, 0.653, 0.8424], ["Cl", "4e", 0.4558, 0.184, 0.3428], ["F", "4e", 0.0532, 0.6953, 0.4063], ["F", "4e", 0.0768, 0.0326, 0.6936], ["F", "4e", 0.1125, 0.0861, 0.9974]]}}, "measured": ["Measured at 100 K: a = 18.424 Å, b = 6.859 Å, c = 7.259 Å and β = 95.85° (Dumas and Bode, Organic letters, 2012; COD 1507622). The relaxed volume is 4.4% smaller. In the measured cell, the relaxed fractional coordinates put the farthest atom 0.39 Å from its measured place."], "notes_on_the_results": {"notes": ["DFT reaches this structure both by itself and after a learned potential has taken the relaxation's first steps. No distortion of lower symmetry was looked for, except any that an order of spins or orbitals brings, so the crystal may be unstable against one.", "The strongest bonds, judged by their lengths, form layers, and the shortest contact between those is H–H at 2.59 Å. Between atoms other than H it is Cl–Cl at 3.60 Å.", "The formation energy is relative to bcc K, H₂ molecules, α-rhombohedral B, graphite, O₂ molecules, Cl₂ molecules and F₂ molecules.", "No moments survive from a start with parallel spins.", "The band gap is indirect, from the zone-boundary point k = (0, 0.5, 0.5) to the zone-boundary point k = (0.5, 0, 0). The least direct gap lies at Γ. Here k is in the reciprocal axes of the conventional cell."]}, "run_times": {"relaxation_and_ground_state": ["The learned potential PET-MAD, first guess at the structure, which DFT may not use (72 atoms): 37 s on 4 vCPUs (AMD EPYC).", "r²SCAN+rVV10 single point, 2 runs (72 atoms, 12 k-points, spin-polarised): 21 to 23 s each on 16 vCPUs (AMD EPYC).", "r²SCAN+rVV10 relaxation, 5 runs (72 atoms): from 14 s (12 k-points, 2 steps) to 53 s (12 k-points, 14 steps) on 16 vCPUs (AMD EPYC), summing to 2.4 min.", "r²SCAN+rVV10 single point with band energies, 2 runs (72 atoms, 12 k-points): 27 s (bands at 40 k-points) and 29 s (bands at 42 k-points) on 16 vCPUs (AMD EPYC).", "Together these used 68 vCPU-minutes."]}}